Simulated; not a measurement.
{"formula": "Al11O15N", "space_group": "P1", "property": "point defect", "of": {"defect": "S on N's site"}, "method": {"name": "DD-RSH-CAM supercell at one k-point, with the atoms held where r²SCAN left them after a search in PBEsol, and corrected for its size", "program": "VASP 6.6.1, with our DFT code for the band gap and the permittivities, and pydefect 0.10.1 for the correction", "known_error": "Seventeen donors' levels were 0.19 eV from measured ones on average, but the six deeper than 0.1 eV were 0.4 off and the worst 1.7."}, "notes": ["Charges from +1 to −1 were calculated, in a supercell of 108 atoms whose images lie 11.1 Å apart. There, at one mean-value k-point, away from Γ, VASP relaxed eleven defect structures with PBEsol, and then, with r²SCAN, the best at each charge that the defect held. A relaxation stops, often at its first step in the second functional, once it is predicted to gain under 4 meV more in the first or 8 meV in the second, and that gain is counted. One that runs out of steps may have up to 50 meV left. The size correction (after Kumagai and Oba) uses a static permittivity of 8.5 to 9.1 by axis.", "VASP then ran DD-RSH-CAM on four of the defect's structures and on the perfect cell, with the atoms held. Those are the states that were stable in r²SCAN or might become so, and the hybrid hasn't tested any other charge. The valence-band top is the perfect cell's highest level, moved by r²SCAN's step from its k-point to the true top, and the gap of 7.7 eV is DD-RSH-CAM's by our DFT code. DD-RSH-CAM's share of exact exchange falls from 100% at short range to 32% at long range, which is the inverse of the crystal's electronic permittivity, and is half way between at 0.3 Å.", "But for a few atoms, the crystal's cell is nearly 2 copies of a smaller one. The smaller cell's bands and phonon branches are folded into this one's zone, so a gap may be direct, or a state or mode lie at Γ, only by that folding.", "The remaining notes are on the crystal's structure and ground state.", "The gap in r²SCAN is typically 20 to 30% too narrow, by our tests."], "caution": "Some of these results are doubtful; see the notes after them.", "values": {"stable_charges": null, "transition_levels": null}, "structure": {"cell": {"a": 5.58, "b": 5.642, "c": 7.872, "alpha": 89.85, "beta": 88.84, "gamma": 89.77}, "sites": [["Al", "1a", 0, 0, 0], ["Al", "1a", 0.0009, 0.4875, 0.0002], ["Al", "1a", 0.0145, 0.2455, 0.6168], ["Al", "1a", 0.0311, 0.7396, 0.3555], ["Al", "1a", 0.2668, 0.2421, 0.2382], ["Al", "1a", 0.2721, 0.7498, 0.7372], ["Al", "1a", 0.5007, 0.745, 0.1191], ["Al", "1a", 0.5196, 0.236, 0.8568], ["Al", "1a", 0.5343, 0.002, 0.4844], ["Al", "1a", 0.5328, 0.4884, 0.4743], ["Al", "1a", 0.7596, 0.7499, 0.738], ["O", "1a", 0.0163, 0.9745, 0.7453], ["O", "1a", 0.0171, 0.5157, 0.7461], ["O", "1a", 0.035, 0.4869, 0.2278], ["O", "1a", 0.0365, 0.9951, 0.2283], ["O", "1a", 0.242, 0.7405, 0.978], ["O", "1a", 0.2484, 0.2436, 0.9927], ["O", "1a", 0.2812, 0.2465, 0.4818], ["O", "1a", 0.283, 0.7342, 0.4968], ["O", "1a", 0.497, 0.4889, 0.245], ["O", "1a", 0.4975, 0.9958, 0.2508], ["O", "1a", 0.5161, 0.5079, 0.7297], ["O", "1a", 0.7531, 0.2488, 0.4987], ["O", "1a", 0.7619, 0.7383, 0.4896], ["O", "1a", 0.7754, 0.7425, 0.9853], ["O", "1a", 0.7877, 0.2458, 0.972], ["N", "1a", 0.5149, 0.9737, 0.727]], "relaxed_in": "r²SCAN", "starting_structure": "a calculated one from the Materials Project"}, "ground_state": {"method": "r²SCAN", "program": "our DFT code", "energy_above_hull_meV_per_atom": 53, "magnetic_order": "none"}, "notes_on_the_results": {"notes": ["Its levels in DD-RSH-CAM aren't settled, since not every run finished soundly.", "Counting from the valence-band top, the study from r²SCAN's energies, in HSE06's gap of 6.0 eV, has (+1/0) at 4.27 eV. That puts (+1/0) 1.69 eV below HSE06's conduction-band bottom. That study's energy at a charge of 0 isn't plain r²SCAN's, whose self-interaction tends to spread a carrier. The trapped electron's energy is taken from its orbital, as calculated in the same structure without that carrier. Not all of that study's levels are settled.", "These further numbers aren't settled. By DD-RSH-CAM's own states, at +1 and 0, (+1/0) lies 1.57 eV below the conduction-band bottom."]}, "run_times": {"this_property": ["Our DFT code, r²SCAN DFPT permittivity and Born charges with their ground state (27 atoms, 36 k-points, further k-points of its own for the field's response): 20 s on 16 vCPUs (AMD EPYC).", "Our DFT code, RPA@r²SCAN dielectric matrix at one q-point with its ground state (27 atoms, 2 k-points, 1,034 empty bands, 150 eV screening cutoff): 26 s on 16 vCPUs (AMD EPYC).", "Our DFT code, DD-RSH-CAM single point (27 atoms, 24 k-points): 88 s on 16 vCPUs (AMD EPYC).", "Our DFT code, DD-RSH-CAM's screened stand-in single point with band energies (27 atoms, 24 k-points, bands at 1 k-point): 1.9 min on 16 vCPUs (AMD EPYC).", "Our DFT code, r²SCAN single point (27 atoms, 36 k-points): 31 s on 4 vCPUs (Intel Xeon Platinum 8375C).", "Our DFT code, HSE06 single point with band energies (27 atoms, 24 k-points, bands at 1 k-point): 1.7 min on 16 vCPUs (AMD EPYC).", "Our DFT code, r²SCAN single point with band energies (27 atoms, 72 k-points, bands at 4 k-points): 13 s on 16 vCPUs (AMD EPYC).", "Our DFT code, r²SCAN DFPT Γ-point phonons, permittivity and Born charges with their ground state (27 atoms, 36 k-points, further k-points of its own for the field's response): 62 s on 16 vCPUs (AMD EPYC).", "pydefect, finite-size charge corrections, 16 runs: 2 to 3 s each on 4 vCPUs, summing to 36 s.", "Its runs, timed or not, include those on the perfect crystal, and the semilocal search for the defect's structures."]}}